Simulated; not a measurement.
{"formula": "TiPdCu2", "space_group": "Pmmn", "property": "optical response and colour of a metal", "method": {"name": "r²SCAN", "program": "dft", "known_error": "In our tests on 21 metals, its reflectance near 633 nm missed the measured one by 4 percentage points in the median, but by 19 to 28 in copper, TiN and AuAl₂, and in an earlier test by 38 in VN."}, "notes": ["The spectrum is that of independent particles, without local fields or spin–orbit coupling. The free electrons' damping isn't calculated, but taken as 0.1 eV. The transitions between bands are smeared by 0.1 eV, and their lifetimes, which would smooth peaks and dips, are left out.", "A reflectance is a flat surface's at normal incidence, and the colour is that of its mirror reflection in daylight. They and ε are means over polarisations. The film is free-standing and has that mean ε, and the sunlight is AM1.5G. The sphere is far smaller than the wavelength, and a value for a range is a mean over photon energy. The dip is the lowest clear local minimum from 390 to 750 nm, and its place is only rough.", "r²SCAN puts the filled d bands of Cu too high, so any transitions from them begin too low, in a true metal by some tenths of an eV.", "The lowest plasmon is taken as the first energy at which ε₁ rises through zero with an ε₂ under 2, or under 5 if that zero is sharp. The strongest peak of energy loss can lie far higher. Over 8 eV ε₁ often grazes zero, so the plasmon can be many eV wide, and another zero could have counted. Its energy hasn't been tested against measurement."], "structure": {"origin_choice": 2, "cell": {"a": 4.426, "b": 5.201, "c": 4.658}, "sites": [["Ti", "2a", 0.25, 0.25, 0.1482], ["Pd", "2b", 0.25, 0.75, 0.1552], ["Cu", "4e", 0.25, 0.5028, 0.6467]], "relaxed_in": "r²SCAN", "starting_structure": "a calculated one from the Alexandria database"}, "values": {"unscreened_plasma_energy_of_free_electrons_eV": 3.71, "least_unscreened_plasma_energy_over_polarisations_eV": 2.94, "polarisation_of_plasmon_and_onset": "along b", "lowest_plasmon_eV": 10.9, "interband_onset_eV": null, "reflectance_percent": {"450 nm": 49, "550 nm": 52, "633 nm": 56, "650 nm": 56}, "permittivity_at_633_nm": {"ε1": 3.0, "ε2": 23}, "dip_in_reflectance": {"wavelength_nm": 430, "reflectance_percent": 48}, "interband_ε2": {"0.5 eV": 41, "0.75 eV": 35, "1 eV": 23, "1.25 eV": 32, "1.5 eV": 29, "2 eV": 22, "3 eV": 20, "5 eV": 7.2}, "colour_CIELAB": {"L*": 78, "a*": 0, "b*": 3, "C*": 3}, "sunlight_absorbed_by_an_opaque_piece_percent": 44, "daylight_through_a_10_nm_film_percent": 21, "width_of_hyperbolic_range_eV": 0.0, "absorption_of_a_small_sphere_in_water_um2_per_um3": {"400 to 700 nm": 12, "700 to 1350 nm": 4.1}, "mean_interband_ε2_from_800_to_2500_nm": 31}, "ground_state": {"method": "r²SCAN", "program": "dft", "energy_above_hull_meV_per_atom": 33, "magnetic_order": "none"}, "notes_on_the_results": {"notes": ["The free electrons' plasma energy is 3.71 eV (3.1 along a, 4.8 along b and 2.9 along c). The plasmon is given for light polarised along b, where the crystal conducts best. That polarisation's ε₁ first rises through zero at 0.97 eV, but with an ε₂ of 32 that is too damped to count as a plasmon. The lowest zero that is sharp, or has little loss, is the plasmon at 10.90 eV.", "Up to 8 eV, the mean ε₂ of the transitions between bands has local peaks of 32 at 1.3 eV and 23 at 3.2 eV. For light polarised along b, the ε₂ of the transitions between bands is already over 1 at 0.3 eV, the lowest energy that is looked at, so no onset is given. A clear window, in which it stays under 1 just above the plasmon, is looked for only where the plasmon lies under 5 eV.", "At 633 nm, by axis, ε is 9.6 + 25i along a, −6.2 + 17i along b and 5.6 + 25i along c. Depending on the polarisation, it reflects 53% along a, 59% along b and 54% along c, a contrast of 6 points.", "The absorption of a small sphere of it in water has no strong, clear peak between 0.5 and 5 eV, but rises to 72 μm² per μm³ by 5 eV. The sphere's plasmon needs ε₁ near −3.5 and a small ε₂.", "From 1.27 eV to 2.24 eV, ε₁ is negative for one polarisation and positive for another, and that is the widest of several such stretches. But to count as hyperbolic it has to be larger in size than ε₂ in both, and no such range is 0.05 eV wide. Within that stretch it comes nearest at 1.84 eV, where ε is 11 + 25i along a, −8.8 + 21i along b and 7.9 + 27i along c."]}, "run_times": {"this_property": ["r²SCAN single point with independent-particle optics (8 atoms, 560 k-points, 280-point k-mesh for the optics, 125 bands, k·p interpolation between the k-points): 1.8 min on 4 vCPUs (AMD EPYC)."]}}